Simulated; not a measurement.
{"formula": "C2H3CuN4S", "space_group": "P2_1/c", "property": "electric field gradients and quadrupole couplings", "method": {"name": "r²SCAN+rVV10", "program": "dft", "known_error": "In our tests on 74 crystals, 83 quadrupole couplings of various elements lay typically 10% from the measured ones, and within 25% four times in five, though small ones can be far off."}, "notes": ["The gradients are for atoms at rest. Vzz is the tensor's principal value of largest size. A coupling is the size of eQVzz/h, for the isotope's tabulated quadrupole moment Q (Stone, IAEA, INDC(NDS)-0833, 2021). A site's number counts its element's sites in the structure's order.", "Our tests had no ²H, and no ¹⁴N in a molecule. Where water or a CH₃, NH₃ or NH₄ group turns, a measured coupling is an average, and can be far smaller.", "The remaining notes are on the crystal's structure and ground state.", "r²SCAN+rVV10 puts Cu's and Ag's filled d levels too high, so such a compound's gap is typically 0.6 to 1.1 eV too narrow, and can close."], "caution": "Some of these results are doubtful; see the notes after them.", "values": {"sites": {"Cu": {"Vzz_1e21_V_per_m2": -3.6, "asymmetry": 0.74, "Vzz_axis": "at 16° to its shortest bond (to N)", "isotope": "63Cu", "quadrupole_coupling_size_MHz": 19.1, "highest_NQR_line_MHz": 10.4}, "C1": {"Vzz_1e21_V_per_m2": -1.49, "asymmetry": 0.26}, "C2": {"Vzz_1e21_V_per_m2": 4.09, "asymmetry": 0.02}, "N1": {"Vzz_1e21_V_per_m2": 6.7, "asymmetry": 0.83, "isotope": "14N", "quadrupole_coupling_size_MHz": 3.31, "highest_NQR_line_MHz": 3.17}, "N2": {"Vzz_1e21_V_per_m2": -7.15, "asymmetry": 0.81, "isotope": "14N", "quadrupole_coupling_size_MHz": 3.53, "highest_NQR_line_MHz": 3.36}, "N3": {"Vzz_1e21_V_per_m2": -8.35, "asymmetry": 0.8, "isotope": "14N", "quadrupole_coupling_size_MHz": 4.12, "highest_NQR_line_MHz": 3.92}, "N4": {"Vzz_1e21_V_per_m2": -6.07, "asymmetry": 0.57, "isotope": "14N", "quadrupole_coupling_size_MHz": 3.0, "highest_NQR_line_MHz": 2.68}, "H1": {"Vzz_1e21_V_per_m2": 2.75, "asymmetry": 0.08, "isotope": "2H", "quadrupole_coupling_size_MHz": 0.19, "highest_NQR_line_MHz": 0.147}, "H2": {"Vzz_1e21_V_per_m2": 2.8, "asymmetry": 0.07, "isotope": "2H", "quadrupole_coupling_size_MHz": 0.194, "highest_NQR_line_MHz": 0.149}, "H3": {"Vzz_1e21_V_per_m2": 2.66, "asymmetry": 0.08, "isotope": "2H", "quadrupole_coupling_size_MHz": 0.184, "highest_NQR_line_MHz": 0.141}, "S": {"Vzz_1e21_V_per_m2": 22.0, "asymmetry": 0.27, "isotope": "33S", "quadrupole_coupling_size_MHz": 37.0, "highest_NQR_line_MHz": 18.7}}}, "structure": {"cell": {"a": 8.516, "b": 4.867, "c": 11.864, "beta": 113.51}, "sites": [["Cu", "4e", 0.0162, 0.0057, 0.3436], ["C", "4e", 0.2009, 0.498, 0.6498], ["C", "4e", 0.4381, 0.2397, 0.6164], ["N", "4e", 0.1067, 0.7169, 0.5932], ["N", "4e", 0.1546, 0.7161, 0.0005], ["N", "4e", 0.274, 0.6232, 0.4986], ["N", "4e", 0.3054, 0.0551, 0.091], ["H", "4e", 0.42, 0.1361, 0.5309], ["H", "4e", 0.4251, 0.0945, 0.6817], ["H", "4e", 0.4364, 0.662, 0.3468], ["S", "4e", 0.1938, 0.1953, 0.2693]], "relaxed_in": "r²SCAN+rVV10", "starting_structure": "a measured one from the Crystallography Open Database"}, "ground_state": {"method": "r²SCAN+rVV10", "program": "dft", "energy_above_hull_meV_per_atom": 286, "magnetic_order": "none"}, "notes_on_the_results": {"notes": ["By Löwdin's projections, Cu's d orbitals hold 9.77 electrons, and dxy + dx²−y² − (dxz + dyz)/2 − dz² is −0.02, with z along the axis of Vzz. These counts move charge from anions to cations, so they compare only between sites with like neighbours, and to about 0.03 electron. A positive imbalance makes Vzz more positive, but uneven p orbitals, which aren't counted, often outweigh it.", "Where the asymmetry is near 1, Vzz's sign and axis say little.", "The remaining notes are on the crystal's structure and ground state.", "Its volume ends 6% smaller than in the measured structure from which it began. The calculation leaves out thermal and zero-point expansion."]}, "run_times": {"this_property": ["r²SCAN+rVV10 single point with electric field gradients (44 atoms, 96 k-points): 20 s on 16 vCPUs (AMD EPYC).", "r²SCAN+rVV10 single point (44 atoms, 96 k-points): 30 s on 16 vCPUs (AMD EPYC).", "Together these used 13 vCPU-minutes."]}}